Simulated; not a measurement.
{"material": "ZrBi on 4H-SiC(0001)", "family": "contacts to silicon carbide", "design": {"semiconductor": "4H-SiC", "face": "(0001)", "contact": "ZrBi"}, "name": "ZrBi on 4H-SiC(0001)", "semiconductor": "4H-SiC", "semiconductor_face": "(0001)", "contact": "ZrBi", "contact_structure": "relaxed from COD 8100032", "contact_space_group": "Cmcm", "spin": "none, so any magnetic order is left out", "terminating_element": null, "segregated_element": null, "method": "Periodic cells of alternating semiconductor and contact, each with two interfaces and its own orientation of the contact, which takes the strain. The learned potential PET-MAD chose each cell's endings and arrangement. Our DFT code then relaxed all but the semiconductor's middle in r²SCAN (PAW, 480 eV). A barrier joins r²SCAN's Fermi level to the bulk's HSE06 band edges through the electrostatic potential in that middle, with spin–orbit coupling in the valence edge. It is the named face's, and the interface energy is the mean of that face's and the opposite one's. The interface energy is against the bulk semiconductor and the strained contact, whose strain energy is the learned potential's, at the chemical potentials given, which are in the middle of any range that is left free, and against the pure element for any added atoms. That with no reservoir has each cell at the potentials that favour it least, of those that the two crystals allow. A relaxation has settled once its forces are under 0.12 eV/Å and the next step promises under 0.03 eV, or once they are under 0.35 eV/Å and two steps have gained under 0.03 eV.", "check_against_measurements": {"summary": "This method failed its comparison with measurements on such contacts. Against 8 published barriers of cleanly laid or reacted contacts on bare 6H-SiC, it was 0.39 eV off (root mean square), and 0.18 eV too high on average. Seven more, on oxygen-covered 3C-SiC, were 0.71 eV too low. Over all 15, the difference between two contacts was 0.51 eV off, which is worse than the 0.41 eV of predicting none, and had the right sign in only 12 of 23 pairs that differ by 0.2 eV or more. Most compounds, and interface energies, are unchecked. The calculated gaps are 0.11 to 0.14 eV under the measured ones in Hara's thesis (Kyoto University). So these values are this method's, and aren't known to be a real contact's.", "properties": {}}, "notes": ["with one cell, the barrier is that of the arrangement found, and another search could give a different one", "on this polar face the barrier is rough, as the potential's slope in the semiconductor's middle is followed in a straight line to the face", "every interface is clean and at 0 K; the search lets the outer 3 to 4 Å of each crystal mix, which for a reactive metal can take up most or all of the contact, as that may be only 11 Å thick", "the search is short and can miss the lowest arrangement, and the barriers have no image lowering or band bending", "the k-mesh is shifted to leave out the zone's centre, so states at a band's very edge aren't sampled; a negative barrier means that the Fermi level lies in the band, and its size is rough", "VASP supplied the band edges' small steps from the k-mesh to the true extrema, and the spin–orbit shift", "the search could add or remove outer atoms, so the element that meets the contact needn't be the one that usually ends this face"], "electron_barrier_eV": 1.29, "hole_barrier_eV": 1.85, "hse06_band_gap_eV": 3.14, "interface_energy_J_per_m2": 1.56, "interface_energy_with_no_reservoir_J_per_m2": 1.73, "values_are": "means over the cells", "cells_without_a_result": 0, "barrier_standard_error_eV": 0.27, "barrier_standard_error_is": "from the 0.27 eV by which such a contact's cells usually scatter", "chemical_potentials_against_the_elements_eV": {"Si": -0.36, "C": -0.36, "Zr": -0.48, "Bi": -0.48}, "cells": [{"contact_face": "(001)", "contact_strains_percent": [5.5, -1.7], "area_angstrom2": 65.5, "formula": "C72Bi21Si72Zr24", "electron_barrier_eV": 1.29, "hole_barrier_eV": 1.85, "interface_energy_J_per_m2": 1.56, "rough_electron_barrier_at_the_opposite_face_eV": 1.31, "k_mesh": [4, 4, 1], "largest_force_eV_per_angstrom": 0.1, "relaxation_settled": true, "thickest_mixed_layer_angstrom": 0.0, "contact_atoms": 45, "contact_atoms_over_3.6_angstrom_from_the_semiconductors": 30, "structure_from_the_learned_potential": {"lattice_angstrom": [[-1.538, 7.991, 0.0], [-7.689, -2.664, 0.0], [-1.476, -0.92, 40.481]], "species": ["Bi", "Bi", "Bi", "Zr", "Zr", "Zr", "Zr", "Zr", "Zr", "C", "C", "C", "C", "C", "C", "C", "C", "Si", "Si", "Si", "Si", "Si", "Si", "Si", "Si", "C", "C", "C", "C", "C", "C", "C", "C", "Si", "Si", "Si", "Si", "Si", "Si", "Si", "Si", "C", "C", "C", "C", "C", "C", "C", "C", "Si", "Si", "Si", "Si", "Si", "Si", "Si", "Si", "C", "C", "C", "C", "C", "C", "C", "C", "Si", "Si", "Si", "Si", "Si", "Si", "Si", "Si", "C", "C", "C", "C", "C", "C", "C", "C", "Si", "Si", "Si", "Si", "Si", "Si", "Si", "Si", "C", "C", "C", "C", "C", "C", "C", "C", "Si", "Si", "Si", "Si", "Si", "Si", "Si", "Si", "C", "C", "C", "C", "C", "C", "C", "C", "Si", "Si", "Si", "Si", "Si", "Si", "Si", "Si", "C", "C", "C", "C", "C", "C", "C", "C", "Si", "Si", "Si", "Si", "Si", "Si", "Si", "Si", "C", "C", "C", "C", "C", "C", "C", "C", "Si", "Si", "Si", "Si", "Si", "Si", "Si", "Si", "Zr", "Zr", "Zr", "Bi", "Bi", "Bi", "Zr", "Zr", "Zr", "Bi", "Bi", "Bi", "Bi", "Bi", "Bi", "Zr", "Zr", "Zr", "Bi", "Bi", "Bi", "Zr", "Zr", "Zr", "Zr", "Zr", "Zr", "Bi", "Bi", "Bi", "Bi", "Bi", "Bi", "Zr", "Zr", "Zr"], "cartesian_positions_angstrom": [[-2.171, 5.934, -13.597], [-6.229, -1.09, -13.594], [-5.466, 3.154, -13.754], [-1.402, 0.804, -12.395], [-7.73, 1.164, -12.235], [-4.875, 6.111, -12.244], [-7.634, 4.407, -12.149], [-3.047, 3.56, -12.009], [-4.61, 0.86, -12.007], [-1.493, 2.656, -10.478], [-3.051, -0.04, -10.478], [-9.217, 5.318, -10.463], [-3.179, 5.278, -10.402], [-6.162, 0.108, -10.399], [-7.691, 2.719, -10.398], [-6.203, 5.297, -10.398], [-4.55, 2.624, -10.369], [-7.64, -0.881, -9.83], [-3.062, 7.052, -9.83], [-1.554, 4.493, -9.798], [-4.671, -0.907, -9.797], [-3.018, 1.739, -9.76], [-4.677, 4.391, -9.734], [-6.143, 1.85, -9.734], [-7.722, 4.453, -9.633], [-7.683, -0.886, -7.91], [-3.076, 7.092, -7.91], [-1.547, 4.432, -7.898], [-4.614, -0.88, -7.898], [-3.05, 1.758, -7.879], [-4.631, 4.425, -7.848], [-6.15, 1.795, -7.847], [-7.702, 4.444, -7.799], [-7.69, 0.885, -7.257], [-4.614, 6.213, -7.256], [-1.517, 0.873, -7.257], [-4.608, 0.89, -7.249], [-3.078, 3.542, -7.249], [-6.154, -1.754, -7.232], [-1.56, 6.203, -7.231], [-6.153, 3.55, -7.196], [-1.531, 0.883, -5.361], [-3.075, 3.547, -5.356], [-6.15, -1.767, -5.347], [-7.692, 0.886, -5.36], [-1.545, 6.209, -5.346], [-4.614, 6.217, -5.36], [-4.61, 0.888, -5.356], [-6.154, 3.552, -5.324], [-7.691, -0.886, -4.723], [-1.539, 4.434, -4.723], [-4.61, -0.886, -4.723], [-6.152, 1.772, -4.722], [-7.695, 4.442, -4.719], [-3.079, 7.102, -4.722], [-3.072, 1.772, -4.728], [-4.611, 4.441, -4.722], [-7.69, -0.888, -2.836], [-1.538, 4.44, -2.836], [-4.614, -0.888, -2.836], [-6.152, 1.776, -2.836], [-7.69, 4.44, -2.836], [-3.076, 7.103, -2.836], [-3.076, 1.776, -2.836], [-4.614, 4.44, -2.836], [-6.152, 0.0, -2.205], [-7.69, 2.664, -2.205], [-3.076, 0.0, -2.205], [-4.614, 2.664, -2.205], [-6.152, 5.327, -2.205], [0.0, 0.0, -2.205], [-1.538, 2.664, -2.205], [-3.076, 5.327, -2.205], [-6.152, 0.0, -0.312], [-7.69, 2.664, -0.312], [-3.076, 0.0, -0.312], [-4.614, 2.664, -0.312], [-6.152, 5.327, -0.312], [0.0, 0.0, -0.312], [-1.538, 2.664, -0.312], [-3.076, 5.327, -0.312], [-7.69, -0.888, 0.312], [-1.538, 4.44, 0.312], [-4.614, -0.888, 0.312], [-6.152, 1.776, 0.312], [-7.69, 4.44, 0.312], [-3.076, 7.103, 0.312], [-3.076, 1.776, 0.312], [-4.614, 4.44, 0.312], [-7.69, -0.888, 2.199], [-1.538, 4.44, 2.199], [-4.614, -0.888, 2.199], [-6.152, 1.776, 2.199], [-7.69, 4.44, 2.199], [-3.076, 7.103, 2.199], [-3.076, 1.776, 2.199], [-4.614, 4.44, 2.199], [-1.538, 0.888, 2.83], [-3.076, 3.552, 2.83], [-6.152, -1.776, 2.83], [-7.69, 0.888, 2.83], [-1.538, 6.215, 2.83], [-4.614, 6.215, 2.83], [-4.614, 0.888, 2.83], [-6.152, 3.552, 2.83], [-1.537, 0.891, 4.729], [-3.077, 3.55, 4.731], [-6.149, -1.771, 4.731], [-7.688, 0.89, 4.726], [-1.54, 6.219, 4.73], [-4.615, 6.216, 4.729], [-4.61, 0.888, 4.734], [-6.151, 3.552, 4.726], [-7.69, -0.882, 5.347], [-1.539, 4.439, 5.342], [-4.609, -0.888, 5.356], [-6.149, 1.776, 5.344], [-7.688, 4.443, 5.341], [-3.082, 7.108, 5.347], [-3.072, 1.774, 5.356], [-4.617, 4.44, 5.347], [-7.687, 4.445, 7.231], [-1.54, 4.438, 7.232], [-3.087, 7.112, 7.239], [-6.142, 1.772, 7.24], [-4.621, 4.438, 7.243], [-7.691, -0.879, 7.244], [-3.066, 1.772, 7.263], [-4.605, -0.89, 7.263], [-7.688, 2.665, 7.836], [-3.079, 5.333, 7.847], [-1.542, 7.993, 7.847], [-6.145, -0.005, 7.866], [-4.604, 2.663, 7.867], [-6.156, 5.325, 7.881], [-1.536, 2.673, 7.882], [-3.078, 0.003, 7.908], [-7.687, 2.665, 9.72], [-3.079, 5.339, 9.733], [-1.547, 7.99, 9.734], [-6.143, -0.006, 9.776], [-4.603, 2.661, 9.775], [-6.158, 5.326, 9.804], [-1.538, 2.671, 9.808], [-3.092, 0.012, 9.844], [-6.155, 1.779, 10.336], [-4.602, 4.437, 10.363], [-7.68, -0.895, 10.362], [-7.724, 4.422, 10.372], [-1.539, 4.483, 10.371], [-3.07, 7.102, 10.389], [-4.632, -0.899, 10.478], [-3.075, 1.802, 10.482], [-6.305, 5.061, 12.56], [-1.38, 2.941, 12.563], [-2.971, -0.061, 12.602], [-6.27, 1.848, 12.995], [-7.633, -2.171, 13.027], [-3.466, 5.036, 13.029], [-5.791, -0.633, 14.862], [-3.884, 2.672, 14.865], [-1.601, 6.257, 14.998], [-6.383, 4.431, 15.634], [-0.876, 3.313, 15.636], [-2.797, -0.162, 15.65], [-5.448, 1.371, 17.123], [-3.392, 4.876, 17.097], [-7.454, -2.16, 17.097], [-8.073, 2.889, 17.937], [-4.498, -1.512, 17.971], [-2.474, 1.994, 17.972], [-2.512, -0.321, 19.991], [-8.176, 0.568, 19.989], [-6.114, 4.14, 19.989], [-5.186, 1.224, 19.985], [-3.143, 4.773, 19.976], [-7.237, -2.319, 19.976], [-8.088, 2.898, 22.012], [-4.501, -1.483, 22.011], [-2.499, 1.983, 22.009], [-5.454, 1.38, 22.837], [-3.388, 4.885, 22.84], [-7.459, -2.165, 22.839], [-2.82, -0.145, 24.514], [-0.893, 3.288, 24.323], [-6.366, 4.468, 24.324], [-1.599, 6.261, 24.988], [-5.771, -0.642, 25.075], [-3.858, 2.665, 25.07]]}, "structure_relaxed_in_r2scan": {"lattice_angstrom": [[-1.538, 7.991, 0.0], [-7.689, -2.664, 0.0], [-1.754, -0.763, 40.612]], "species": ["Bi", "Bi", "Bi", "Zr", "Zr", "Zr", "Zr", "Zr", "Zr", "C", "C", "C", "C", "C", "C", "C", "C", "Si", "Si", "Si", "Si", "Si", "Si", "Si", "Si", "C", "C", "C", "C", "C", "C", "C", "C", "Si", "Si", "Si", "Si", "Si", "Si", "Si", "Si", "C", "C", "C", "C", "C", "C", "C", "C", "Si", "Si", "Si", "Si", "Si", "Si", "Si", "Si", "C", "C", "C", "C", "C", "C", "C", "C", "Si", "Si", "Si", "Si", "Si", "Si", "Si", "Si", "C", "C", "C", "C", "C", "C", "C", "C", "Si", "Si", "Si", "Si", "Si", "Si", "Si", "Si", "C", "C", "C", "C", "C", "C", "C", "C", "Si", "Si", "Si", "Si", "Si", "Si", "Si", "Si", "C", "C", "C", "C", "C", "C", "C", "C", "Si", "Si", "Si", "Si", "Si", "Si", "Si", "Si", "C", "C", "C", "C", "C", "C", "C", "C", "Si", "Si", "Si", "Si", "Si", "Si", "Si", "Si", "C", "C", "C", "C", "C", "C", "C", "C", "Si", "Si", "Si", "Si", "Si", "Si", "Si", "Si", "Zr", "Zr", "Zr", "Bi", "Bi", "Bi", "Zr", "Zr", "Zr", "Bi", "Bi", "Bi", "Bi", "Bi", "Bi", "Zr", "Zr", "Zr", "Bi", "Bi", "Bi", "Zr", "Zr", "Zr", "Zr", "Zr", "Zr", "Bi", "Bi", "Bi", "Bi", "Bi", "Bi", "Zr", "Zr", "Zr"], "cartesian_positions_angstrom": [[-2.176, 5.932, -13.684], [-6.225, -1.082, -13.683], [-5.538, 3.197, -13.774], [-1.451, 0.837, -12.314], [-7.746, 1.201, -12.197], [-4.913, 6.107, -12.198], [-7.686, 4.438, -12.179], [-3.07, 3.591, -12.039], [-4.645, 0.863, -12.039], [-1.503, 2.656, -10.483], [-3.052, -0.027, -10.483], [-9.213, 5.319, -10.449], [-3.166, 5.284, -10.387], [-6.159, 0.099, -10.387], [-7.689, 2.718, -10.377], [-6.199, 5.3, -10.378], [-4.557, 2.631, -10.364], [-7.642, -0.876, -9.828], [-3.062, 7.056, -9.828], [-1.561, 4.492, -9.798], [-4.67, -0.894, -9.798], [-3.03, 1.749, -9.78], [-4.665, 4.396, -9.728], [-6.139, 1.842, -9.728], [-7.721, 4.458, -9.642], [-7.683, -0.884, -7.907], [-3.076, 7.095, -7.907], [-1.546, 4.431, -7.896], [-4.611, -0.876, -7.894], [-3.047, 1.761, -7.886], [-4.63, 4.424, -7.843], [-6.149, 1.799, -7.843], [-7.702, 4.444, -7.805], [-7.69, 0.886, -7.258], [-4.612, 6.215, -7.258], [-1.519, 0.877, -7.26], [-4.604, 0.895, -7.254], [-3.076, 3.541, -7.25], [-6.154, -1.755, -7.238], [-1.56, 6.205, -7.236], [-6.153, 3.553, -7.198], [-1.528, 0.882, -5.357], [-3.075, 3.545, -5.351], [-6.15, -1.767, -5.347], [-7.691, 0.886, -5.355], [-1.543, 6.211, -5.344], [-4.614, 6.218, -5.355], [-4.61, 0.89, -5.355], [-6.156, 3.555, -5.323], [-7.689, -0.888, -4.724], [-1.538, 4.435, -4.725], [-4.611, -0.885, -4.725], [-6.152, 1.775, -4.723], [-7.693, 4.443, -4.72], [-3.077, 7.102, -4.724], [-3.07, 1.77, -4.729], [-4.613, 4.441, -4.724], [-7.69, -0.888, -2.836], [-1.538, 4.44, -2.836], [-4.614, -0.888, -2.836], [-6.152, 1.776, -2.836], [-7.69, 4.44, -2.836], [-3.076, 7.103, -2.836], [-3.076, 1.776, -2.836], [-4.614, 4.44, -2.836], [-6.152, 0.0, -2.205], [-7.69, 2.664, -2.205], [-3.076, 0.0, -2.205], [-4.614, 2.664, -2.205], [-6.152, 5.327, -2.205], [0.0, 0.0, -2.205], [-1.538, 2.664, -2.205], [-3.076, 5.327, -2.205], [-6.152, 0.0, -0.312], [-7.69, 2.664, -0.312], [-3.076, 0.0, -0.312], [-4.614, 2.664, -0.312], [-6.152, 5.327, -0.312], [0.0, 0.0, -0.312], [-1.538, 2.664, -0.312], [-3.076, 5.327, -0.312], [-7.69, -0.888, 0.312], [-1.538, 4.44, 0.312], [-4.614, -0.888, 0.312], [-6.152, 1.776, 0.312], [-7.69, 4.44, 0.312], [-3.076, 7.103, 0.312], [-3.076, 1.776, 0.312], [-4.614, 4.44, 0.312], [-7.69, -0.888, 2.199], [-1.538, 4.44, 2.199], [-4.614, -0.888, 2.199], [-6.152, 1.776, 2.199], [-7.69, 4.44, 2.199], [-3.076, 7.103, 2.199], [-3.076, 1.776, 2.199], [-4.614, 4.44, 2.199], [-1.538, 0.888, 2.83], [-3.076, 3.552, 2.83], [-6.152, -1.776, 2.83], [-7.69, 0.888, 2.83], [-1.538, 6.215, 2.83], [-4.614, 6.215, 2.83], [-4.614, 0.888, 2.83], [-6.152, 3.552, 2.83], [-1.535, 0.89, 4.724], [-3.079, 3.546, 4.726], [-6.15, -1.773, 4.726], [-7.692, 0.89, 4.722], [-1.541, 6.218, 4.726], [-4.617, 6.214, 4.724], [-4.613, 0.889, 4.728], [-6.151, 3.55, 4.723], [-7.688, -0.883, 5.35], [-1.542, 4.439, 5.346], [-4.611, -0.887, 5.356], [-6.152, 1.774, 5.35], [-7.688, 4.441, 5.345], [-3.084, 7.107, 5.349], [-3.073, 1.771, 5.356], [-4.616, 4.438, 5.35], [-7.688, 4.444, 7.228], [-1.544, 4.439, 7.229], [-3.091, 7.114, 7.236], [-6.147, 1.775, 7.241], [-4.62, 4.436, 7.24], [-7.691, -0.884, 7.24], [-3.074, 1.774, 7.255], [-4.615, -0.886, 7.255], [-7.693, 2.665, 7.854], [-3.078, 5.338, 7.856], [-1.545, 7.985, 7.856], [-6.153, -0.003, 7.877], [-4.608, 2.665, 7.877], [-6.155, 5.328, 7.875], [-1.539, 2.669, 7.875], [-3.088, 0.005, 7.901], [-7.671, 2.653, 9.72], [-3.064, 5.343, 9.734], [-1.545, 7.973, 9.735], [-6.149, -0.012, 9.79], [-4.602, 2.667, 9.79], [-6.151, 5.321, 9.786], [-1.532, 2.666, 9.786], [-3.103, 0.015, 9.835], [-6.152, 1.776, 10.373], [-4.591, 4.45, 10.344], [-7.687, -0.913, 10.344], [-7.71, 4.392, 10.433], [-1.508, 4.48, 10.433], [-3.085, 7.109, 10.411], [-4.644, -0.917, 10.483], [-3.066, 1.817, 10.483], [-6.545, 5.073, 12.714], [-1.514, 3.133, 12.716], [-3.061, -0.009, 12.646], [-6.365, 1.9, 13.0], [-7.793, -2.023, 12.975], [-3.682, 5.097, 12.975], [-6.104, -0.519, 14.929], [-4.141, 2.883, 14.929], [-2.004, 6.485, 15.047], [-6.738, 4.553, 15.696], [-1.16, 3.56, 15.697], [-3.153, 0.045, 15.671], [-5.792, 1.568, 17.15], [-3.748, 5.083, 17.119], [-7.814, -1.959, 17.119], [-8.442, 3.099, 17.958], [-4.851, -1.32, 17.996], [-2.82, 2.198, 17.996], [-2.873, -0.116, 20.013], [-8.552, 0.792, 19.997], [-6.499, 4.348, 19.997], [-5.559, 1.434, 20.022], [-3.554, 4.968, 19.986], [-7.617, -2.069, 19.986], [-8.441, 3.098, 21.981], [-4.87, -1.313, 21.997], [-2.836, 2.212, 21.997], [-5.786, 1.565, 22.874], [-3.731, 5.117, 22.852], [-7.834, -1.99, 22.852], [-3.19, 0.067, 24.516], [-1.175, 3.528, 24.275], [-6.718, 4.582, 24.276], [-1.948, 6.452, 24.999], [-6.122, -0.543, 25.062], [-4.128, 2.91, 25.062]]}}], "notes_on_the_results": {"notes": ["the search could add or remove atoms at the chemical potentials given, as if from a reservoir, and the interface energy includes what that gained; had the two crystals been their only source, with pure elements left over, the same cells would give 1.73 J/m², or less if those elements reacted in turn"]}, "run_times": ["structure search with the learned potential PET-MAD (189 atoms): 1,138 s on 16 vCPUs (AMD EPYC).", "r²SCAN relaxation in our DFT code (189 atoms): 1,307 s on 16 vCPUs (Intel Xeon).", "r²SCAN single point in our DFT code (189 atoms): 781 s on 16 vCPUs (AMD EPYC)."]}